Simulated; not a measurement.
{"formula": "GeIrSe", "space_group": "P2_1/c", "property": "Mössbauer parameters", "of": {"nucleus": "193Ir"}, "method": {"name": "r²SCAN", "program": "dft", "known_error": "These runs use's own PAW data, which differ from the ground state's."}, "notes": ["Spin–orbit coupling is left out, which can move the gradients at and beside Ir. In our tests it moved some heavy elements' by next to nothing, and Bi's in Bi₂Se₃ by over half."], "structure": {"cell": {"a": 6.155, "b": 6.15, "c": 6.263, "beta": 113.4}, "sites": [["Ge", "4e", 0.1551, 0.1416, 0.3257], ["Ir", "4e", 0.2286, 0.0035, 0.7089], ["Se", "4e", 0.3405, 0.6194, 0.6319]], "relaxed_in": "r²SCAN", "starting_structure": "a guess, made by putting other elements into another crystal's structure, and relaxing or resizing it with learned potentials"}, "values": {"sites": {"Ir": {"isomer_shift_mm_per_s": -0.58, "quadrupole_splitting_mm_per_s": 2.29, "Vzz_1e21_V_per_m2": 14.7, "asymmetry": 0.24, "Vzz_axis": "at 87° to its shortest bond (to Ge)"}}}, "ground_state": {"method": "r²SCAN", "program": "dft", "energy_above_hull_meV_per_atom": 0, "magnetic_order": "none"}, "notes_on_the_results": {"notes": ["The parameters are for atoms at rest. Velocities are for the γ ray of 73 keV. The splitting has the sign of eQVzz, for the ground level's tabulated quadrupole moment Q of +751 mb (Stone, IAEA, INDC(NDS)-0833, 2021).", "By Löwdin's projections in the DFT code, Ir's d orbitals hold 8.02 electrons, and dxy + dx²−y² − (dxz + dyz)/2 − dz² is +0.11, with z along the axis of Vzz. These counts move charge from anions to cations, so they compare only between sites with like neighbours, and to about 0.03 electron. A positive imbalance makes Vzz more positive, but uneven p orbitals, which aren't counted, often outweigh it.", "The isomer shift is against Ir metal, from the density at the nucleus by a straight line that is fitted to the measured shifts of 7 sites. So few sites make the known error itself unsure, and five of them are complex ions, which we calculated in salts of our own choice.", "The remaining notes are on the crystal's structure and ground state.", "An estimate puts this formula's other structure higher. It rests on a stored DFT result in the DFT code's r²SCAN+rVV10, shifted by a fit to the scale of the DFT code's r²SCAN. Only the shift depends on a structure that a learned potential relaxed.", "At its size, the gap in r²SCAN is typically 20 to 40% too narrow, by our tests, and can be under half the real one."]}, "run_times": {"this_property": ["r²SCAN single point with electric field gradients (12 atoms, 180 k-points): 39 s on 4 vCPUs (Intel Xeon).", "r²SCAN single point (12 atoms, 180 k-points): 70 s on 4 vCPUs (Intel Xeon).", "Together these used 7.3 vCPU-minutes."]}}